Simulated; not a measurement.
{"formula": "Y4Ga2O9", "space_group": "P2_1/c", "property": "orbital make-up of the electronic states", "method": {"name": "r²SCAN, with Löwdin's projections of the states", "program": "our DFT code", "known_error": "In our tests on 61 crystals, our DFT code and VASP agreed within 0.05 eV on a centre and 1 point on a share nine times in ten, but another choice of orbitals often changes a share by 10 to 60% of itself, and typically moves a centre by 0.1 eV, or by 0.3 for an early metal's d and 0.7 for a metal's p."}, "notes": ["Our DFT code projects the states on free atoms' orbitals, made orthogonal by Löwdin's method, and our own script averages over energy, so counts and shares are approximate.", "A shell's centre is the mean energy of the middle 80% of its filled states, over all its element's atoms, and its marks are the means around their 10% and 90% points. Its count includes its share of the bonds, so a formally empty shell has one too.", "What a shell has below the lowest energy that is counted, as in the 2s bands of N, O and F, is left out, so its count can be short.", "Energies are from the valence-band top, and states are counted down to −12 eV, or −17 for Ga 4s. A shell may have gaps between its marks, so its centre is a mean and needn't be a level. Weight in a distant band can pull a mark far out, and the centre too.", "The shares of the highest filled and the lowest empty state are means over any states that are degenerate with them. Those within 0.3 eV can differ, since a flatter band nearby can outweigh that state.", "The d shell of Y is wide enough to take in part of the neighbours' states, so its weight in the filled states can be too high.", "The remaining notes are on the crystal's structure and ground state.", "The gap in r²SCAN is typically 20 to 30% too narrow, by our tests."], "caution": "Some of these results are doubtful; see the notes after them.", "structure": {"cell": {"a": 7.379, "b": 10.587, "c": 11.321, "beta": 108.04}, "sites": [["Y", "4e", 0.0202, 0.102, 0.301], ["Y", "4e", 0.1624, 0.6188, 0.5848], ["Y", "4e", 0.3418, 0.1265, 0.9392], ["Y", "4e", 0.4791, 0.6158, 0.2198], ["Ga", "4e", 0.2091, 0.1725, 0.6244], ["Ga", "4e", 0.3431, 0.6694, 0.8923], ["O", "4e", 0.068, 0.2352, 0.4749], ["O", "4e", 0.0785, 0.5083, 0.3942], ["O", "4e", 0.2084, 0.744, 0.2517], ["O", "4e", 0.2118, 0.0051, 0.6529], ["O", "4e", 0.2328, 0.2438, 0.2716], ["O", "4e", 0.3041, 0.5064, 0.8405], ["O", "4e", 0.3675, 0.7346, 0.0456], ["O", "4e", 0.4315, 0.2559, 0.1123], ["O", "4e", 0.4358, 0.5068, 0.6082]], "relaxed_in": "r²SCAN", "starting_structure": "a calculated one from the Materials Project"}, "values": {"filled_shells": {"Y 4d": {"electrons_per_atom": 1.1, "centre_eV": -2.1, "lower_mark_eV": -3.6, "upper_mark_eV": -0.9}, "Ga 4s": {"electrons_per_atom": 0.5, "centre_eV": -5.03, "lower_mark_eV": -8.8, "upper_mark_eV": -3.3}, "Ga 4p": {"electrons_per_atom": 0.8, "centre_eV": -2.89, "lower_mark_eV": -3.7, "upper_mark_eV": -1.4}, "O 2p": {"electrons_per_atom": 5.0, "centre_eV": -1.62, "lower_mark_eV": -3.6, "upper_mark_eV": -0.4}}, "shares_within_0.3_eV_of_the_valence_band_top_percent": {"O 2p": 95, "Y 4d": 2, "the rest": 3}, "shares_within_0.3_eV_of_the_conduction_band_bottom_percent": {"Ga 4s": 13, "O 2p": 13, "Ga 4p": 7, "Y 4d": 5, "the rest": 62}, "shares_of_the_highest_filled_state_percent": {"O 2p": 97, "Y 4d": 1, "the rest": 3}, "shares_of_the_lowest_empty_state_percent": {"Ga 4s": 13, "O 2p": 10, "Ga 4p": 5, "Y 4d": 4, "the rest": 68}}, "ground_state": {"method": "r²SCAN", "program": "our DFT code", "energy_above_hull_meV_per_atom": 29, "magnetic_order": "none"}, "notes_on_the_results": {"notes": ["The rest of the states lies in shells that aren't named, such as most elements' outer s, or in no orbital, as between the atoms. At the conduction-band bottom it is so large that the named shells are a poor description. Most metals' empty p shells aren't projected on, so their neighbours' counts and shares take in part of that weight.", "The remaining notes are on the crystal's structure and ground state.", "Learned potentials relaxed some other structures of this formula and put them higher, and DFT didn't calculate them, so one may still be lower."]}, "run_times": {"this_property": ["Our DFT code, r²SCAN single point with density of states (60 atoms, 36 k-points, 288-point k-mesh for the density of states): 7.3 min on 16 vCPUs (AMD EPYC)."]}}